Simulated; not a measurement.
{"formula": "Ni8Al2Sb", "space_group": "C2/m", "property": "electric field gradients and quadrupole couplings", "method": {"name": "r²SCAN", "program": "our DFT code", "known_error": "In our tests on 74 crystals, 83 quadrupole couplings of various elements lay typically 10% from the measured ones, and within 25% four times in five, though small ones can be far off."}, "notes": ["The gradients are for atoms at rest. Vzz is the tensor's principal value of largest size. A coupling is the size of eQVzz/h, for the isotope's tabulated quadrupole moment Q (Stone, IAEA, INDC(NDS)-0833, 2021). A site's number counts its element's sites in the structure's order.", "Spin–orbit coupling is left out, which can move the gradients at and beside Sb. In our tests it moved some heavy elements' by next to nothing, and Bi's in Bi₂Se₃ by over half.", "The gradient at Ni1, Ni2, Ni3 and Ni4 is less sure than the known error says. In our repeats of gradients over 0.3 × 10²¹ V/m² that passed our other checks, our DFT code's and VASP's sizes differed by over a quarter at 17 of 48 sites of Ni and 12 of 44 of Ir, against 4% of all others."], "caution": "Some of these results are doubtful; see the notes after them.", "structure": {"cell": {"a": 12.821, "b": 3.672, "c": 5.674, "beta": 105.78}, "sites": [["Ni", "4i", 0.0942, 0, 0.4658], ["Ni", "4i", 0.1822, 0, 0.9153], ["Ni", "4i", 0.3527, 0, 0.7983], ["Ni", "4i", 0.458, 0, 0.2824], ["Al", "4i", 0.2796, 0, 0.3473], ["Sb", "2a", 0, 0, 0]], "relaxed_in": "r²SCAN", "starting_structure": "a calculated one from the Alexandria database"}, "values": {"sites": {"Ni1": {"Vzz_1e21_V_per_m2": -1.9, "asymmetry": 0.99, "isotope": "61Ni", "quadrupole_coupling_size_MHz": 7.44, "highest_NQR_line_MHz": 4.29}, "Ni2": {"Vzz_1e21_V_per_m2": 2.2, "asymmetry": 0.38, "isotope": "61Ni", "quadrupole_coupling_size_MHz": 8.62, "highest_NQR_line_MHz": 4.41}, "Ni3": {"Vzz_1e21_V_per_m2": -4.25, "asymmetry": 0.54, "isotope": "61Ni", "quadrupole_coupling_size_MHz": 16.7, "highest_NQR_line_MHz": 8.73}, "Ni4": {"Vzz_1e21_V_per_m2": -3.03, "asymmetry": 0.64, "isotope": "61Ni", "quadrupole_coupling_size_MHz": 11.9, "highest_NQR_line_MHz": 6.34}, "Al": {"Vzz_1e21_V_per_m2": -0.78, "asymmetry": 0.79, "isotope": "27Al", "quadrupole_coupling_size_MHz": 2.78, "highest_NQR_line_MHz": 0.761}, "Sb": {"Vzz_1e21_V_per_m2": -6.33, "asymmetry": 0.29, "Vzz_axis": "at 19° to its shortest bond (to Ni)", "isotope": "121Sb", "quadrupole_coupling_size_MHz": 83.1, "highest_NQR_line_MHz": 24.5}}}, "ground_state": {"method": "r²SCAN", "program": "our DFT code", "energy_above_hull_meV_per_atom": 82, "magnetic_order": "none"}, "notes_on_the_results": {"notes": ["By Löwdin's projections, Sb's p orbital along the axis of Vzz holds 1.24 electrons, and the two across it 1.20 each on average. These counts move charge from anions to cations, so they compare only between sites with like neighbours, and to about 0.03 electron. In our tests an imbalance of under 0.2 electron followed the gradient poorly.", "At Ni1, Ni2, Ni3, Ni4 and Al, a coarser mesh of k-points may change the gradient by up to a quarter, or by 0.04 × 10²¹ V/m² where it is small.", "Where the asymmetry is near 1, Vzz's sign and axis say little."]}, "run_times": {"this_property": ["Our DFT code, r²SCAN single point with electric field gradients, 2 runs (11 atoms): 30 s (800 k-points) and 38 s (1,617 k-points) on 16 vCPUs.", "Our DFT code, r²SCAN single point (11 atoms, 800 k-points): 24 s on 16 vCPUs (AMD EPYC).", "Together these used 25 vCPU-minutes."]}}